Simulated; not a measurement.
{"step": "AlH(CH3)2F* → AlH(CH3)F* + CH3*", "face": "Al₃Ta(110)", "about": "Part of a network of reactions for the thermal atomic layer deposition of Al3Ta on itself. The slab was cut from the crystal at rev-vdW-DF2's lattice (a = 3.846, c = 8.550 Å), and is 8.1 Å thick, with its lowest 57% of atoms held and Al outermost. In rev-vdW-DF2 it had the lowest surface energy of 23 endings of 9 low-index faces that aren't polar, each in its smallest cell, at chemical potentials midway between those of the film's equilibria with its two neighbouring solids. In rev-vdW-DF2's tests of this slab with Cl, CO and an adatom, a finer k-mesh than the energies' moved an energy of adsorption by up to 0.01 eV (0.7%), a wider cell (where the site was the same) by 0.01 eV (0.6%), and more held layers by 0.04 eV (2.3%), where the percentages are of those energies' mean size.", "method": "Plane-wave PAW DFT in our DFT code. rev-vdW-DF2 made the structures and vibrations, from starts that learned potentials proposed, and r²SCAN+rVV10, optB88-vdW and RPBE are single points on those structures. optB88-vdW is close kin to rev-vdW-DF2, so their agreement shows little, and RPBE has no dispersion, so it binds large fragments too weakly. A star marks what is adsorbed. Each fragment is alone in its cell on a clean face, where a film that grows is crowded and rough. Energies are electronic, with no zero-point energy unless they say so. The slab is Al66Ta18, with its lowest 48 atoms held, in a cell of 1.40 nm² by 25 Å, with a dipole correction. Its k-mesh is 2×2 shifted for structures and 3×3 for energies, which are extrapolated from a Gaussian smearing of 0.2 eV. Each energy had a search for lower electronic states. rev-vdW-DF2's also tested for a magnet, and the other methods have spin only where it found one. Wavenumbers are with the slab held still, so by the reduced mass the stretch of a bond to one of its atoms is too low, by up to about half where that atom is much the lighter. Reactants and products are each at their lowest found, and apart, from runs that aren't among those timed here. Atoms count as bonded within 1.22 times the sum of their covalent radii plus 0.1 Å, and hollows of different stacking aren't told apart.", "search": "The learned potential PET-MAD began 18 scans and 40 guesses with the bonds half made, and refined the lowest, which it also tried at 24 other places. Another learned potential climbed from 32 copies of the lowest tops. DFT tried 1 of the lowest paths, and a lower one may exist. Moves between sites and conformers are taken to be faster than the step. One calculator jumped between all these structures, which is the likely cause of any warning on its trajectory's energy.", "known_errors": ["Against 15 barriers of small molecules on Ru, Rh, Ir and NiAl, derived from measurements (three are those of functionals that match molecular beams, one of them RPBE), the mean absolute error was 0.41 eV (46% of the mean size) in rev-vdW-DF2, 0.50 (55%) in r²SCAN+rVV10, 0.35 (39%) in optB88-vdW and 0.16 (18%) in RPBE. On average rev-vdW-DF2 put the 7 from the gas 0.56 eV (77%) too low, the 5 splittings on the surface 0.29 eV (31%) too low and the 3 recombinations 0.28 eV (22%) too high. In rev-vdW-DF2, 29 differences between them of over 0.2 eV (0.87 on average) were 58% off, and 86% had the right sign. So rev-vdW-DF2 missed our pass mark (0.2 eV and 25%, with differences under 50% off and 85% right in sign). RPBE met it. Trends between faces are barely tested. No measured case had a halogen, a precursor or a large ligand, or was on Mo or a silicide.", "In all 26 whole reactions that were checked against tabulated enthalpies (of metal halides, carbonyls and RuO₄), all four methods put the way from the gaseous precursor to the film too far uphill, by a mean 1.6 to 1.9 eV a molecule (47% to 57% of the mean size). Their spread doesn't show this error, and how it's shared among the steps is unknown.", "A random 162 steps were searched again on PET-MAD alone, about three times as hard and from another seed. In rev-vdW-DF2 its top was over 0.1 eV lower (about 14% of a typical barrier) in 24, and that much higher in 11. Only 10 of the lower ones were converged saddles that lead to the products, and those were at most 0.5 eV lower.", "As a test of the program alone, VASP made r²SCAN+rVV10 single points on the same structures for 1099 steps of smaller fragments without spin. Its barriers differed from our DFT code's by a mean 0.004 eV (0.6% of their mean size), and by at most 0.03."], "outcome": "The top is a saddle that was converged on DFT's forces, with a negative curvature along its mode. DFT relaxations from its two sides gave the structures before and after it. Those could stop at 0.05 eV/Å, so either may be a shelf and no true minimum.", "top_above_the_reactants_eV": {"rev-vdW-DF2": 0.83, "r²SCAN+rVV10": 0.75, "optB88-vdW": 0.97, "RPBE": 1.19, "range": "0.44 eV, 47% of their mean size (0.22 eV without RPBE)"}, "reaction_energy_eV": {"rev-vdW-DF2": -0.14, "r²SCAN+rVV10": -0.2, "optB88-vdW": -0.05, "RPBE": -0.03, "range": "0.17 eV, 162% of their mean size (0.15 eV without RPBE)", "signs": "too near zero to tell"}, "rates": {"about": "By transition-state theory, at kT/h over the highest in free energy of the top and the two sides, with no tunnelling, diffusion or count of equivalent paths. Where two fragments meet, a constant is per site, and is to be multiplied by both coverages. The adsorbate's atoms vibrate harmonically on a rigid slab, with imaginary modes and those under 50 cm⁻¹ raised to that, which understates the entropy of what is loosely bound.", "°C": [200, 300, 400], "forward": {"rev-vdW-DF2_zero_point_change_to_the_top_eV": 0.0, "rev-vdW-DF2_prefactor_over_the_top_at_300_°C_per_s": "3.4e+11", "log10_rate_constant_per_s": {"rev-vdW-DF2": [2.7, 4.2, 5.3], "r²SCAN+rVV10": [3.5, 4.9, 5.9], "optB88-vdW": [1.2, 3.0, 4.2], "RPBE": [-1.1, 1.1, 2.6], "range": [4.6, 3.8, 3.3], "range_without_RPBE": [2.3, 1.9, 1.7]}}, "backward": {"rev-vdW-DF2_zero_point_change_to_the_top_eV": 0.02, "rev-vdW-DF2_prefactor_over_the_top_at_300_°C_per_s": "8.2e+11", "log10_rate_constant_per_s": {"rev-vdW-DF2": [1.4, 3.2, 4.5], "r²SCAN+rVV10": [1.6, 3.4, 4.6], "optB88-vdW": [0.9, 2.8, 4.2], "RPBE": [-1.3, 1.0, 2.6], "range": [2.9, 2.4, 2.0], "range_without_RPBE": [0.7, 0.6, 0.4]}}}, "in_rev-vdW-DF2": {"apart": {"AlH(CH3)2F*": "F to 1 Al; H to 1 Al", "AlH(CH3)F*": "Al to 2 Al and 1 Ta; F to 1 Al; H to 1 Al", "CH3*": "C to 1 Al"}, "along_the_path": {"before": {"eV_against_the_top_on_the_structures_mesh": -0.04, "parting_Al1–C2_Å": 2.18, "bonded": "Al to 2 Al and 1 Ta; C to 1 Al; F to 1 Al; H to 2 Al and 1 Ta"}, "top": {"eV_against_the_top_on_the_structures_mesh": 0.0, "parting_Al1–C2_Å": 2.59, "bonded": "Al to 4 Al and 1 Ta; C to 1 Al; F to 1 Al; H to 2 Al and 1 Ta"}, "after": {"eV_against_the_top_on_the_structures_mesh": -0.3, "parting_Al1–C2_Å": 3.45, "bonded": "Al to 2 Al and 1 Ta; C to 1 Al; F to 1 Al; H to 1 Ta"}}, "at_the_top": {"bonds_to_the_slab_Å": {"Al1–Ta(s)": [2.76], "Al1–Al(s)": [2.94, 3.02, 3.07, 3.15], "C2–Al(s)": [2.05], "F10–Al(s)": [1.89], "H11–Ta(s)": [1.83], "H11–Al(s)": [1.83, 1.85]}, "own_bonds_Å": {"Al1–C6": 1.96, "Al1–F10": 1.86, "Al1–H11": 1.95}, "bader_charge_e": "not given, as its basins were doubtful", "work_function_eV": {"clean": 4.01, "with_it": 3.9}, "d_band_centre_of_the_bonded_atoms_when_clean_eV": 0.47, "largest_move_of_a_slab_atom_Å": 0.4, "wavenumbers_cm-1": "93i 60 82 98 117 143 161 170 203 254 352 420 433 529 560 639 641 650 663 1097 1182 1194 1389 1392 1397 1413 1669 2906 2924 2961 2996 3008 3012", "structure_Å": "Al1 0.00 0.00 1.53; C2 -1.59 -1.89 2.32; H3 -0.70 -1.91 2.96; H4 -2.09 -2.86 2.53; H5 -2.29 -1.12 2.69; C6 -0.19 0.96 3.23; H7 -0.04 0.30 4.09; H8 0.56 1.77 3.30; H9 -1.18 1.43 3.32; F10 1.27 -1.33 1.80; H11 -0.14 -1.21 0.01; Ta(s) -0.08 0.13 -1.22; Al(s) 1.48 -2.10 0.10; Al(s) -1.48 2.29 -0.04; Al(s) -1.66 -2.20 0.29; Al(s) 1.30 2.29 -0.03"}}, "run_times": ["a search for a fragment's poses with the learned potential PET-MAD (95 atoms): 536 s on 16 vCPUs (AMD EPYC).", "a search for a step's saddles with the learned potential PET-MAD (95 atoms): 1,115 s on 16 vCPUs (AMD EPYC).", "rev-vdW-DF2 search for a saddle and its ends in our DFT code, with the learned potential PET-MAD choosing the steps (95 atoms): 323 s on 16 vCPUs (AMD EPYC).", "rev-vdW-DF2 relaxation of a slab in our DFT code (84 atoms): 35 s on 16 vCPUs (AMD EPYC).", "rev-vdW-DF2 single point on a slab in our DFT code, with a search for lower electronic states, 3 runs (84 to 95 atoms): 18 to 339 s each on 16 vCPUs (AMD EPYC, Intel Xeon).", "r²SCAN+rVV10 single point on a slab in our DFT code, with a search for lower electronic states, 2 runs (84 to 95 atoms): 126 to 145 s each on 16 vCPUs (AMD EPYC).", "optB88-vdW single point on a slab in our DFT code, with a search for lower electronic states, 2 runs (84 to 95 atoms): 29 to 48 s each on 16 vCPUs (AMD EPYC).", "RPBE single point on a slab in our DFT code, with a search for lower electronic states, 2 runs (84 to 95 atoms): 28 to 37 s each on 16 vCPUs (AMD EPYC).", "searches for saddles and their ends with a learned potential, and not DFT (95 atoms): 29 s on one shared H100.", "rev-vdW-DF2 force constants of an adsorbate by finite differences in our DFT code, 2 runs (95 atoms): 676 to 1,675 s each on 16 vCPUs (Intel Xeon)."]}